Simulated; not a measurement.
{"property": "capture of carriers at a defect's level", "host": "bixbyite In₂O₃", "formula": "In2O3", "space_group": "Ia-3", "defect": "Mo on a site of In next to Sn on a site of In", "symbol": "Mo_In–Sn_In", "level": "(+3/+2)", "lies_on": "site 2 of In's 2 kinds (6 O at a mean 2.19 Å in the crystal) and site 2 of In's 2 kinds (6 O at a mean 2.19 Å in the crystal)", "series": ["Capture at the levels of Mo_In–Sn_In in bixbyite In₂O₃", "Capture at the (+3/+2) level of Mo_In in bixbyite In₂O₃, alone and with a neighbouring defect", "Capture at the (+3/+2) level of Sn_In in bixbyite In₂O₃, alone and with a neighbouring defect"], "method": "Every value is calculated by DFT, and not measured, in our plane-wave PAW DFT code. Each is under its method's name: the screened hybrid HSE06; DD-r²SCAN, which is r²SCAN with a share of 1/ε∞ = 0.232 of unscreened exact exchange; the middle-range hybrid HISS; or plain r²SCAN, whose gap is too narrow. The cell has 160 sites, on r²SCAN's lattice, with one mean-value k-point and smooth cutoffs centred on 510 eV (HSE06 and HISS) and 540 eV (DD-r²SCAN and r²SCAN). Each charge's start came from a search of many sites, shapes and spins in r²SCAN and HSE06, on an earlier build. HSE06 relaxed those starts. To find two states that a downhill path joins, one charge's structure is then given the other charge and relaxed. Each method relaxed both states at those spins, and followed each along the line through the minima, with closed shells kept unpolarised. Lower electronic states were searched for at both minima's structures, and not at the other points. The points take a looser SCF tolerance than the default, which moved a test's energy by under 0.2 meV. Where the carrier leaves its orbital on the defect, the difference of the two curves is extended as a straight line. Levels have Kumagai and Oba's correction (Phys. Rev. B 89, 195205), and count from that method's own band edges. The ions beyond the cell are added, as a second vibration that a point charge displaces, to the relaxation energies, Huang–Rhys factors, light, barriers and cross-sections. Cross-sections follow Alkauskas, Yan and Van de Walle (Phys. Rev. B 90, 075202), on each method's anharmonic curves. All take HSE06's electron–phonon coupling with the bands within 26 meV of the edge, uncorrected for the cell's charge, and a point charge's Sommerfeld factor at HSE06's harmonic mean mass. That analysis is by our own code. There is no spin–orbit coupling, dispersion term, vibrational entropy or narrowing of the gap by vibrations.", "lab_check": {"result": "This kind missed most of the marks that were set before it was compared with measurements. Only its levels passed. The figures are HSE06's, mostly for Si, Ge and GaN, and no gate oxide or silicon nitride was checked.", "levels": "Passed in HSE06 and DD-r²SCAN, and missed in the other two. 55 of 57 were found, and missed by 0.13 eV on average (10% of the gap), and by up to 0.67. DD-r²SCAN's missed by 0.13, HISS's by 0.18 and r²SCAN's by 0.28. Differences within a host missed by 0.14 eV, which is 90% of their mean size, though those over 0.2 eV had the right sign in 93% of pairs. The only three in oxides (Ga₂O₃ and ZnO) were all about 0.4 eV too shallow (34 to 71% of their depth). HSE06's gaps of GaN and AlN are 8% too narrow, and the other hybrids' 5 to 16% too wide. Oxides' gaps may be further off.", "relaxation_energies": "Missed. 20 were too large by 0.17 eV on average (53% of the measured mean), as an offset and not a factor, and the other hybrids' were larger still. In GaN about 0.07 eV of that comes from how the measured ones are defined. Changes within a host were good to 28%, and those over 0.1 eV had the right sign in 96% of pairs. Ten phonon energies were 37% too low, largely as they leave out the ions beyond the cell.", "light": "Missed. All 16 energies were too low, by 0.45 eV on average (17%; DD-r²SCAN's missed by 12% and HISS's by 11%) and by up to 1.3 in ZnO, though changes over 0.2 eV within a host all had the right sign. Ten widths in GaN were within 11% on average, but their order was unreliable.", "cross_sections": "Missed badly. 30 of 44 got a value. The 16 that release under three times their relaxation energy were off by a median factor of 10, and by up to 10⁵. The other 14 were off by a median factor of about 6,000, and by up to 10¹⁰ or more, nearly all too low, as were all 7 at attractive centres.", "barriers": "Missed. The cross-sections' own had a value for only 11, which missed by 0.02 eV on average, or as much as their size. Of the 16 classical barriers on the curves, 8 were under 0.1 eV, and the rest were 0.12 to 2.3 eV. So a high barrier or a small cross-section here doesn't show that the real capture is slow."}, "known_error": "A random sample, of 69 levels of 25 defects, was repeated in HSE06 in a cell about twice as large, at one k-point. In gaps over 2 eV the levels moved by 0.3% of the gap on average, the relaxation energies by 1.5% of their mean and the barriers by 5% of theirs. In narrower gaps those were 1.3%, 7% and 27%, the last mostly in a few cases. Cross-sections typically moved under twofold, but at worst by over 10⁵ (in Ge). By the later, fuller set of those repeats, about one in nine distances between the minima, and one in seven Huang–Rhys factors, moved by 10% or more. Searching 26 crossings in all coordinates changed their barriers by about 20% of their mean, and lowered 5 by over 0.1 eV. In a small cell, VASP's HSE06 repeated 172 sums of the two relaxation energies to 0.3% of their mean in the wider gaps, and to 0.5% in the narrower. In one more it ended in another electronic state, and was 55% higher. A barrier that rests on an extended curve is rough. Searching 61 defects again, with three times the random moves, found a lower state at 7 of their 183 stable charges (4%).", "definitions": "Q is the mass-weighted distance along the straight line from the higher charge's minimum (x = 0) to the lower's (x = 1). A charge's relaxation energy is its energy at the other's structure above its own minimum. Its phonon energy is from the cell's curvature along Q about that minimum, and its Huang–Rhys factor counts the phonons in its relaxation. A barrier on the curves is the least classical energy at which the two states meet, with the carrier at its band's edge. Tunnelling or a crossing off the line can make a real activation energy far lower, and a repulsive centre's field adds to it. Marcus's is (released − λ)²/4λ, for the mean relaxation energy λ, where the two are within twofold. A capture is inverted if it releases more than the final charge's relaxation energy. Light's energies are vertical ones, between the level and that band's edge. They're given where they lie in the gap and both charges keep the carrier on the defect, and don't show that it glows. A width is at half height, for a Gaussian. It takes one vibration along the line for all those in the cell, and so is narrower than they would give wherever soft and stiff ones both take part. A cross-section is for direct capture by many phonons alone, into one final structure, and is the coefficient over √(3kT/m), with the density-of-states mass. It leaves out capture through excited or hydrogen-like states, other vibrations, Auger capture and light, so a real one can be far larger. The carrier is taken to be in its band, though many oxides trap holes by themselves. A host's atom between the sites, with an empty site beside it, has sometimes just swung aside by about 1 Å, with its bonds whole. A small v is a vacancy.", "notes_with_values_in_HSE06_unless_they_name_another_method": ["In this host HSE06 traps a hole with no defect, about 0.12 eV from its band's edge. So a defect binds one only by as much as its level is deeper than that.", "Some of these results are doubtful; see the notes after them."], "band_gap_eV": {"HSE06": 2.6, "DD-r²SCAN": 3.52, "HISS": 3.55, "r²SCAN": 1.67}, "level_above_valence_band_eV": {"HSE06": 1.99, "DD-r²SCAN": 2.28, "HISS": 2.24, "r²SCAN": 1.37}, "distance_between_the_minima_u½Å": {"HSE06": 1.95, "DD-r²SCAN": 1.98, "HISS": 2.05, "r²SCAN": 1.8}, "longest_move_of_an_atom_Å": {"HSE06": 0.19, "DD-r²SCAN": 0.2, "HISS": 0.21, "r²SCAN": 0.18}, "part_of_each_relaxation_energy_from_ions_beyond_the_cell_eV": 0.22, "states": [{"charge": 3, "net_spin_μB": 1, "structure_in_HSE06": "One Mo lies on a 6-fold site of In, with 6 O at 1.85 to 2.25 Å. One Sn lies on a 6-fold site of In, with 6 O at 2.03 to 2.19 Å. Those two atoms are 3.37 Å apart.", "relaxation_energy_eV": {"HSE06": 1.04, "DD-r²SCAN": 1.09, "HISS": 1.17, "r²SCAN": 0.9}, "phonon_energy_meV": {"HSE06": 45, "DD-r²SCAN": 46, "HISS": 46, "r²SCAN": 44}, "Huang_Rhys_factor": {"HSE06": 21.0, "DD-r²SCAN": 22.0, "HISS": 24.0, "r²SCAN": 18.0}}, {"charge": 2, "net_spin_μB": 2, "structure_in_HSE06": "One Mo lies on a 6-fold site of In, with 6 O at 1.97 to 2.22 Å. One Sn lies on a 6-fold site of In, with 6 O at 2.05 to 2.16 Å. Those two atoms are 3.36 Å apart.", "relaxation_is_a_rough_one_from_an_extended_curve_in": "HSE06 and r²SCAN", "relaxation_energy_eV": {"HSE06": 1.07, "DD-r²SCAN": 1.15, "HISS": 1.24, "r²SCAN": 0.75}, "phonon_energy_meV": {"HSE06": 42, "DD-r²SCAN": 43, "HISS": 43, "r²SCAN": 42}, "Huang_Rhys_factor": {"HSE06": 23.0, "DD-r²SCAN": 25.0, "HISS": 27.0, "r²SCAN": 16.0}}], "electron_capture": {"reaction": "Mo_In–Sn_In(+3) + e⁻ → Mo_In–Sn_In(+2)", "centre": "attractive", "energy_released_eV": {"HSE06": 0.62, "DD-r²SCAN": 1.24, "HISS": 1.31, "r²SCAN": 0.3}, "barrier_rests_on_an_extended_curve_in": "HSE06, DD-r²SCAN, HISS and r²SCAN", "barrier_on_the_curves_eV": {"HSE06": 0.05, "DD-r²SCAN": 0.0, "HISS": 0.0, "r²SCAN": 0.08}, "Marcus's_barrier_eV": {"HSE06": 0.04, "DD-r²SCAN": 0.0, "HISS": 0.0, "r²SCAN": 0.08}, "emitted_light_eV": {"DD-r²SCAN": 0.09, "HISS": 0.07}, "absorbed_light_that_frees_the_carrier_eV": {"HSE06": 1.65, "DD-r²SCAN": 2.33, "HISS": 2.48, "r²SCAN": 1.2}, "direct_multiphonon_cross_section_at_300_K_cm²": {"HSE06": 1.3e-14, "DD-r²SCAN": 8.2e-14, "HISS": 8.4e-14, "r²SCAN": 4.5e-15}, "its_range_among_the_hybrids_in_decades": 0.8, "in_HSE06": {"coupling_eV_per_u½Å": 0.029, "coupling_taken_at": "Mo_In–Sn_In(+2)", "Sommerfeld_factor_at_300_K": 22.0, "coefficient_at_300_K_cm³_per_s": 3.2e-07, "cross_section_cm²": {"150 K": 1.8e-14, "450 K": 1.1e-14}, "its_activation_energy_near_300_K_eV": -0.01}}, "hole_capture": {"reaction": "Mo_In–Sn_In(+2) + h⁺ → Mo_In–Sn_In(+3)", "centre": "repulsive", "energy_released_eV": {"HSE06": 1.99, "DD-r²SCAN": 2.28, "HISS": 2.24, "r²SCAN": 1.37}, "barrier_rests_on_an_extended_curve_in": "HSE06, DD-r²SCAN, HISS and r²SCAN", "barrier_on_the_curves_eV": {"r²SCAN": 0.07}, "Marcus's_barrier_eV": {"HSE06": 0.21, "DD-r²SCAN": 0.3, "HISS": 0.22, "r²SCAN": 0.09}, "emitted_light_eV": {"HSE06": 0.95, "DD-r²SCAN": 1.19, "HISS": 1.07, "r²SCAN": 0.47}, "its_width_at_0_K_eV": {"HSE06": 0.5, "DD-r²SCAN": 0.52, "HISS": 0.54}, "absorbed_light_that_frees_the_carrier_eV": {"DD-r²SCAN": 3.43, "HISS": 3.48}, "doubts_on_the_cross_section": "A point charge overstates the repulsion of so heavy or weakly screened a carrier.", "direct_multiphonon_cross_section_at_300_K_cm²": {"HSE06": "under 1e-24", "DD-r²SCAN": "under 1e-24", "HISS": "under 1e-24", "r²SCAN": "under 1e-24"}, "in_HSE06": {"coupling_eV_per_u½Å": 0.015, "coupling_taken_at": "Mo_In–Sn_In(+2)", "Sommerfeld_factor_at_300_K": 2.3e-10}}, "agreement_between_methods": {"the_level_lies": {"in the gap's upper half": "HSE06, DD-r²SCAN, HISS and r²SCAN"}, "the_lower_barrier_on_the_curves_is": {"the electron's": "HSE06, DD-r²SCAN and HISS", "neither, within 0.05 eV or both too high": "r²SCAN"}, "the_electron's_capture_is": {"not inverted": "HSE06 and r²SCAN", "inverted": "DD-r²SCAN and HISS"}, "the_hole's_capture_is": {"inverted": "HSE06, DD-r²SCAN, HISS and r²SCAN"}, "range_of_λ_among_the_hybrids_as_percent_of_its_mean": 13}, "atoms_in_HSE06": {"orbital_that_takes_the_carrier": "By Löwdin's projections at x = 0.5 and one k-point, which can make like atoms differ, it has 68% on Mo1 (mostly d), 7% on O1 (mostly p) and 6% on O2 (mostly p), and 1% on the half of the atoms that is furthest from the defect.", "bonds_and_near_distances_that_change_most_Å_from_+3_to_+2": ["In2–O1 2.469 → 2.279", "O1–Mo1 1.851 → 1.998", "In4–O1 2.414 → 2.285", "In1–O2 2.369 → 2.240", "O2–Mo1 1.874 → 2.001", "O2–In3 2.442 → 2.320"], "columns": "atom | place at x = 0, in Å from the defect's middle | move to x = 1, in Å | moments at x = 0 and 1, in μB | Bader charges likewise", "nearest_atoms": ["Mo1 | -0.14 -1.09 1.27 | -0.03 -0.01 0.01 | 0.80 1.61 | 2.64 2.33", "Sn1 | 0.14 1.09 -1.27 | 0.02 -0.01 0.01 | 0.01 0.02 | 2.54 2.54", "O1 | -0.71 0.10 2.58 | -0.15 0.05 0.10 | 0.00 0.04 | -1.18 -1.26", "O2 | -0.74 -2.22 -0.09 | -0.12 -0.07 -0.07 | 0.00 0.04 | -1.20 -1.26", "O3 | 1.22 -1.97 2.28 | 0.04 -0.01 0.02 | 0.06 0.06 | -1.23 -1.27", "O4 | 1.19 -0.18 0.16 | 0.06 0.03 -0.02 | 0.03 0.05 | -1.26 -1.29", "O5 | -0.91 2.57 -2.19 | 0.01 -0.01 0.01 | 0.00 0.00 | -1.32 -1.32", "O6 | 1.24 2.52 -0.32 | 0.00 0.03 -0.01 | 0.01 0.01 | -1.31 -1.31", "O7 | 1.66 0.39 -2.51 | 0.01 0.01 -0.02 | 0.00 0.00 | -1.31 -1.31", "O8 | -1.00 -0.12 -2.60 | 0.01 0.01 -0.01 | 0.00 0.00 | -1.30 -1.31", "O9 | -1.35 0.36 0.06 | 0.02 -0.01 0.01 | 0.01 0.02 | -1.30 -1.30", "O10 | -1.38 -2.44 2.42 | 0.01 0.00 0.01 | 0.01 0.02 | -1.29 -1.29", "In1 | -2.44 -1.05 -1.26 | 0.03 -0.04 0.01 | 0.01 0.01 | 1.98 1.98", "In2 | -2.44 -1.15 3.82 | 0.04 0.05 -0.01 | 0.01 0.02 | 1.97 1.98", "In3 | -2.42 -3.64 0.98 | 0.02 0.02 -0.02 | 0.00 0.01 | 1.98 1.97", "In4 | -2.41 1.48 1.58 | 0.02 -0.02 0.03 | 0.00 0.01 | 1.98 1.98"]}, "curves_in_HSE06": {"columns": "x | Q in u½Å | the cell's energy in eV above its own minimum, of Mo_In–Sn_In(+3) | of Mo_In–Sn_In(+2). Brackets mark a point that the curve leaves out, as one charge's electrons are changing their state there or before it, and a dash one that wasn't obtained.", "points": ["-1.50 | -2.93 | 2.468 | (3.125)", "-1.14 | -2.22 | 1.424 | (1.932)", "-0.77 | -1.51 | 0.622 | (1.139)", "-0.40 | -0.78 | 0.156 | (0.682)", "0.00 | 0.00 | 0.000 | (0.532)", "0.25 | 0.49 | 0.056 | 0.476", "0.50 | 0.98 | 0.216 | 0.210", "0.75 | 1.47 | 0.471 | 0.052", "1.00 | 1.95 | 0.813 | 0.000", "1.41 | 2.75 | (1.485) | 0.136", "1.86 | 3.64 | – | 0.598", "2.32 | 4.54 | – | 1.403", "2.80 | 5.47 | – | 2.608"]}, "host_crystal": {"primitive_cell_Å": ["5.0785 5.0785 5.0785", "5.0785 -5.0785 -5.0785", "-5.0785 5.0785 -5.0785"], "supercell_matrix": [[-1, 1, 0], [-1, -1, -2], [-1, -2, -1]], "nearest_image_Å": 14.4, "means_over_directions_in_r²SCAN": {"optical_permittivity": 4.31, "static_permittivity": 10.5, "mean_longitudinal_optical_phonon_meV": 70}, "masses_of_one_band_and_valley_in_HSE06": {"electron": {"density_of_states": 0.22, "harmonic_mean": 0.22}, "hole": {"density_of_states": 5.0, "harmonic_mean": 4.4}}}, "notes_on_the_results": {"notes_with_values_in_HSE06_unless_they_name_another_method": ["This Mo_In–Sn_In(+3) lies 0.06 eV above the lowest that was found at that charge, which lies on site 1 of In's 2 kinds (6 O at a mean 2.18 Å in the crystal) and site 2 of In's 2 kinds (6 O at a mean 2.19 Å in the crystal). The level between the two charges' lowest states, which needs a change of site, is at 2.04 eV from the valence band's edge.", "In the search for starts this pair at +3 and +2 lay above its separated parts at every Fermi level, so there it isn't bound, and would last only while they can't move.", "When the lowest Mo_In–Sn_In(+3) was given an electron, a carrier stayed spread over the cell as it relaxed."]}, "run_times": ["HSE06 relaxation and search for lower electronic states in our DFT code, 4 runs (160 atoms): 38 to 44 s each on one H100.", "HSE06 in our DFT code: both charges' relaxations, the points of both curves, and the searches for lower electronic states (160 atoms): 284 s on one H100.", "HSE06 relaxation of the perfect supercell, and band edges in the primitive cell, in our DFT code (160 atoms): 18 s on one H200.", "HSE06 electron–phonon couplings with the band edges in our DFT code (160 atoms): 170 s on one H100.", "DD-r²SCAN in our DFT code: both charges' relaxations, the points of both curves, and the searches for lower electronic states (160 atoms): 420 s on one H100.", "DD-r²SCAN relaxation of the perfect supercell, and band edges in the primitive cell, in our DFT code (160 atoms): 17 s on one H100.", "HISS in our DFT code: both charges' relaxations, the points of both curves, and the searches for lower electronic states (160 atoms): 373 s on one H100.", "HISS relaxation of the perfect supercell, and band edges in the primitive cell, in our DFT code (160 atoms): 38 s on one H200.", "r²SCAN in our DFT code: both charges' relaxations, the points of both curves, and the searches for lower electronic states (160 atoms): 1,326 s on 32 vCPUs (Intel Xeon 6975P-C).", "r²SCAN relaxation of the perfect supercell, and band edges in the primitive cell, in our DFT code (160 atoms): 28 s on 32 vCPUs (AMD EPYC)."]}